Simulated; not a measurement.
{"formula": "Rb3H2I3", "space_group": "P-1", "property": "effective masses", "method": {"name": "r²SCAN+rVV10 without spin–orbit coupling or phonons, as the bare bands' conductivity masses, averaged over each edge's carriers at 300 K", "program": "The DFT code and BoltzTraP2 26.3.1", "known_error": "In our tests against HSE06 with spin–orbit coupling, r²SCAN's mean masses were 8% off for the electrons of 12 semiconductors and 13% off for the holes of nine, which were mostly too light."}, "notes": ["A carrier's mass is the harmonic mean over directions.", "The distance to the next band is the least at one k-point, among the states within 0.1 eV of the edge.", "Spin–orbit coupling on its heavy atoms can change the masses markedly.", "Coordinates of k are in the reciprocal axes of the conventional cell.", "The remaining notes are on the crystal's structure and ground state.", "The gap in r²SCAN+rVV10 is typically 20 to 30% too narrow, by our tests.", "With spin–orbit coupling a gap in r²SCAN+rVV10 is usually too narrow, so it needn't be nearer the real one than the gap without."], "structure": {"cell": {"a": 4.608, "b": 6.563, "c": 10.254, "alpha": 103.07, "beta": 101.54, "gamma": 101.2}, "sites": [["Rb", "1a", 0, 0, 0], ["Rb", "2i", 0.1254, 0.6723, 0.3106], ["H", "2i", 0.5, 0.4507, 0.4728], ["I", "1e", 0.5, 0.5, 0], ["I", "2i", 0.2639, 0.8804, 0.6885]], "relaxed_in": "r²SCAN+rVV10", "starting_structure": "a calculated one from the Alexandria database"}, "values": {"electron_mass_mₑ": 0.5, "electron_masses_by_direction_mₑ": {"at 24° from [1−10]": 0.37, "at 20° from [110]": 0.5, "at 11° from [011]": 0.79}, "electron_density_of_states_mass_mₑ": 0.51, "effective_density_of_conduction_states_at_300_K_per_cm3": 9.1e+18, "conduction_bottom_at": "Γ", "distance_to_the_next_conduction_band_eV": 0.54, "hole_mass_mₑ": 2.0, "hole_masses_by_direction_mₑ": {"at 8° from a": 0.91, "at 17° from the normal to the ac plane": 4.7, "normal to the ab plane": 6.6}, "hole_density_of_states_mass_mₑ": 3.6, "effective_density_of_valence_states_at_300_K_per_cm3": 1.7e+20, "valence_top_at": "zone-boundary point k = (0, 0.5, −0.5)", "distance_to_the_next_valence_band_eV": 0.03}, "ground_state": {"method": "r²SCAN+rVV10", "program": "dft", "energy_above_hull_meV_per_atom": 42, "magnetic_order": "none"}, "run_times": {"this_property": ["r²SCAN+rVV10 single point with band energies, 5 runs (8 atoms, 40 k-points): from 9 s (bands at 100 k-points) to 12 s (bands at 320 k-points) on 16 vCPUs (Intel Xeon), summing to 52 s.", "BoltzTraP2, band interpolation and Boltzmann transport (8 atoms, 6 bands, 629 irreducible k-points): 8 s on 4 vCPUs (AMD EPYC).", "Together these used 14 vCPU-minutes."]}}